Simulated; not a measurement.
{"formula": "KCl", "space_group": "Fm-3m", "property": "relaxed structure and ground state", "method": {"name": "PBE+D3", "program": "dft", "in_general": "The crystal is relaxed with density functional theory in a plane-wave PAW code, using PBE+D3, with spin. That is PBE, a GGA functional, with the D3(BJ) correction for dispersion forces. DFT starts from a learned potential's guess (PET-MAD or PET-OMat) where that lies near the starting structure, and from the starting structure too where the guess goes far. A few collinear magnetic orders are tried wherever a moment survives, and the relaxation keeps the starting symmetry unless such an order lowers it. All this is at 0 K, for perfectly ordered crystals, without zero-point energy, spin–orbit coupling or a Hubbard U."}, "values": {"volume_Å3_per_atom": 30.73, "density_g_per_cm3": 2.01, "formation_energy_eV_per_atom": -2.125, "band_gap_eV": 5.24, "least_direct_gap_eV": 5.24, "magnetic_order": "none"}, "structure": {"cell": {"a": 6.264}, "sites": [["K", "4a", 0, 0, 0], ["Cl", "4b", 0.5, 0.5, 0.5]], "relaxed_in": "PBE+D3", "starting_structure": "a measured one from the Crystallography Open Database", "before_relaxation": {"space_group": "Fm-3m", "cell": {"a": 6.288}, "sites": [["K", "4a", 0, 0, 0], ["Cl", "4b", 0.5, 0.5, 0.5]]}}, "measured": ["Measured at 298 K: a = 6.288 Å (Walker et al., American Mineralogist 89, 204, 2004; COD 9003112). The relaxed volume is 1.1% smaller."], "notes_on_the_results": {"notes": ["Relaxed KCl: space group Fm-3m, 2 atoms in the primitive cell, 30.73 Å³ per atom, 2.01 g/cm³", "Neighbours: K has 6 Cl at 3.13 Å [KCl₆ octahedron]. Cl has 6 K at 3.13 Å.", "Formation energy: −2.125 eV per atom, from bcc K (space group Im-3m) and Cl₂ molecules.", "Magnetism: no moments survive from a start with parallel spins.", "Band gap (PBE+D3): 5.24 eV, direct, at Γ."]}, "run_times": {"this_calculation": ["PBE+D3 single point, 2 runs (2 atoms): 2 s (9×9×9 k-mesh) and 4 s (5×5×5 k-mesh, spin-polarised) on 4 vCPUs (Intel Xeon).", "PBE+D3 relaxation (2 atoms, 5×5×5 k-mesh, 4 steps): 1 s on 4 vCPUs (AMD EPYC).", "PBE+D3 single point with band energies, 2 runs (2 atoms, 5×5×5 k-mesh): 1 s (bands at 2 k-points) and 2 s (bands at 45 k-points) on 4 vCPUs.", "s-dftd3, D3 dispersion energies at several volumes (2 atoms): 1 s on 4 vCPUs (AMD EPYC).", "Together these used 44 vCPU-seconds."]}}